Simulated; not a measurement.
{"formula": "CsTl2WBr8", "space_group": "P2/m", "property": "relaxed structure and formation energy", "method": {"name": "r²SCAN+U+rVV10 (U = 3 eV on W)", "program": "dft", "known_error": "On oxides and halides with a U in our tests, it missed measured formation enthalpies by 0.03 eV per atom and volumes by 2% on average. Its competing phases and elements may have used any of our builds. Put on one zero, their energies agreed within 0.13 meV per atom in nine of ten, but about one magnetic run in fifty ended in another state."}, "notes": ["The values with spin–orbit coupling rest on a further run, with no atom moved and the spins started along c. All the others leave it out.", "The hull is built from a list of measured and predicted phases of these elements, in the same method. Most of those were relaxed by a learned potential and then loosely by DFT, which in a few left the potential's cell as it was.", "The energies of the metals with a U, and of O₂, F₂ and Cl₂, each have a shift that is fitted to measured formation enthalpies.", "A label such as Br1 counts that element's sites, in the structure's order.", "The formation energy is relative to bcc Cs, hcp Tl, W's fitted energy and solid Br₂.", "Our list of phases has no other structure of this formula, so none was compared.", "The formation energy isn't corrected for spin–orbit coupling.", "The magnetic orders were compared without spin–orbit coupling, which is strong on W, and can change which is lowest.", "r²SCAN+U+rVV10 can choose the wrong magnetic order, or give one to a crystal that really has none."], "caution": "Some of these results are doubtful; see the notes after them.", "values": {"formation_energy_eV_per_atom": -0.883, "energy_above_hull_meV_per_atom": 103, "band_gap_eV": 0.0, "states_at_fermi_level_per_eV_per_atom": 0.1, "unenhanced_sommerfeld_coefficient_mJ_per_K2_per_mol_of_atoms": 0.24, "density_g_per_cm3": 5.58, "volume_Å3_per_atom": 33.85, "magnetic_order": "antiferromagnetic", "kind_of_order_is_decided_in_this_method": true, "net_moment_μB_per_formula_unit": 0.0, "band_gap_with_spin_orbit_eV": 0.0, "states_at_fermi_level_with_spin_orbit_per_eV_per_atom": 0.11, "dimensions_of_bonding": 3, "is_polar": false, "nearest_neighbours_Å": {"W–Br": 2.51, "Tl–Br": 3.02, "Cs–Br": 3.61}, "neighbours": {"Cs": "8 Br (4 at 3.61, 2 at 3.63 and 2 at 3.89 Å) [2 more Br at 4.48 Å]", "Tl": "6 Br (2 at 3.02, 2 at 3.17 and 2 at 3.24 Å)", "W": "6 Br (2 at 2.51 and 4 at 2.56 Å) [WBr₆ octahedron]", "Br1": "2 Tl at 3.02 Å (101° apart) and 2 Cs at 3.63 and 3.89 Å", "Br2": "1 W at 2.51 Å and 2 Tl at 3.24 Å", "Br3": "1 W at 2.56 Å, 1 Tl at 3.17 Å (W–Br–Tl 101°) and 1 Cs at 3.61 Å"}, "lowest_mixture_of_other_formulas": [{"formula": "Tl2WBr6", "space_group": "I4/m", "share_of_atoms": 0.562, "formation_energy_eV_per_atom": -0.8, "structure_is_from": "our own calculations"}, {"formula": "Cs3Tl2Br9", "space_group": "R-3c", "share_of_atoms": 0.194, "formation_energy_eV_per_atom": -1.289, "structure_is_by_analogy": true}, {"formula": "Cs2WBr6", "space_group": "Fm-3m", "share_of_atoms": 0.188, "formation_energy_eV_per_atom": -1.351, "structure_is_from": "the Materials Project"}, {"formula": "TlBr3", "space_group": "C2/m", "share_of_atoms": 0.056, "formation_energy_eV_per_atom": -0.577, "structure_is_by_analogy": true}], "energy_above_that_mixture_meV_per_atom": 103}, "structure": {"cell": {"a": 6.262, "b": 9.881, "c": 7.197, "beta": 114.21}, "sites": [["Cs", "1a", 0, 0, 0], ["Tl", "2k", 0, 0.2357, 0.5], ["W", "1b", 0, 0.5, 0], ["Br", "2m", 0.3257, 0, 0.6828], ["Br", "2n", 0.223, 0.5, 0.7797], ["Br", "4o", 0.2699, 0.3167, 0.2271]], "relaxed_in": "r²SCAN+U+rVV10 (U = 3 eV on W)", "before_relaxation": {"source": "a calculated one from the Alexandria database", "space_group": "P2/m", "cell": {"a": 6.535, "b": 10.038, "c": 7.958, "beta": 113.95}, "sites": [["Cs", "1a", 0, 0, 0], ["Tl", "2k", 0, 0.2318, 0.5], ["W", "1b", 0, 0.5, 0], ["Br", "2m", 0.3086, 0, 0.7028], ["Br", "2n", 0.2276, 0.5, 0.8141], ["Br", "4o", 0.2507, 0.3227, 0.2103]]}}, "notes_on_the_results": {"notes": ["DFT reaches this structure both by itself and after a learned potential has taken the relaxation's first steps. No distortion of lower symmetry was looked for, except any that an order of spins or orbitals brings, so the crystal may be unstable against one.", "The states at the Fermi level are averaged over about 0.1 eV. Its bands overlap so little that this average may be what gives it most of them, so they and the Sommerfeld coefficient are only rough.", "Through its 6 Br, Tl shares edges with 2 Tl and 2 W. Through its 6 Br, W shares edges with 4 Tl. That count leaves out Cs.", "Occupations of the d shells' natural orbitals, out of 1 for each spin, with U = 3 eV on W: W, majority 0.99, 0.86, 0.45, 0.42, 0.41 and minority 0.39, 0.38, 0.19, 0.16, 0.14.", "The electrons with a U may settle in several states, and this is the lowest that a search found in this cell.", "Any gap is under 0.05 eV, as the valence and conduction bands touch or nearly do. They are at most 0.04 eV apart.", "With spin–orbit coupling any gap is at most 0.04 eV.", "The crystal comes out as a metal with its U, which suits insulators: a U favours moments, and an order of charges or orbitals that would open a gap can be missed."]}, "run_times": {"relaxation_and_ground_state": ["The learned potential PET-MAD, first guess at the structure, which DFT may not use (12 atoms): 14 s on 4 vCPUs (AMD EPYC).", "r²SCAN+U+rVV10 single point, 13 runs (12 atoms): from 15 s (20 k-points, spin-polarised) to 43 s (24 k-points, spin-polarised) on 4 vCPUs (Intel Xeon), summing to 5.1 min.", "r²SCAN+U+rVV10 single point, 23 runs (spin-polarised): from 11 s (24 atoms, 9 k-points, light settings) to 2.6 min (24 atoms, 120 k-points) on 16 vCPUs (Intel Xeon), summing to 12 min.", "r²SCAN+U+rVV10 search for the lowest filling of the orbitals, 3 runs (spin-polarised, light settings): from 96 s (24 atoms, 6 k-points) to 4.6 min (12 atoms, 6 k-points) on 4 vCPUs (Intel Xeon), summing to 10 min.", "r²SCAN+U+rVV10 relaxation, 6 runs (spin-polarised): from 12 s (12 atoms, 40 k-points, 2 steps) to 4.3 min (24 atoms, 120 k-points, 6 steps) on 16 vCPUs (Intel Xeon), summing to 7.6 min.", "r²SCAN+U+rVV10 single point, 4 runs (spin-polarised, light settings): from 27 s (24 atoms, 9 k-points) to 49 s (12 atoms, 72 k-points) on 16 vCPUs, summing to 2.6 min.", "r²SCAN+U+rVV10 single point with band energies, 3 runs (24 atoms, 120 k-points, spin-polarised): from 45 s (bands at 10 k-points) to 2.1 min (bands at 130 k-points) on 16 vCPUs (Intel Xeon), summing to 4.5 min.", "r²SCAN+U+rVV10 single point with density of states (24 atoms, 24 k-points, 192-point k-mesh for the density of states, spin-polarised): 78 s on 16 vCPUs (Intel Xeon).", "r²SCAN+U+rVV10+SOC single point with density of states (24 atoms, 24 k-points, 192-point k-mesh for the density of states): 15 min on 32 vCPUs (Intel Xeon).", "r²SCAN+U+rVV10+SOC single point with band energies (24 atoms, 24 k-points, bands at 12 k-points): 2.3 min on 16 vCPUs (Intel Xeon).", "Together these used 17 vCPU-hours."]}}